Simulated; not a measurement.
{"title": "First ligand exchange, on amorphous InGaZnO₄ with 6.9 OH per nm²: TaCl₅ binds at O–H and loses Cl as HCl", "sort": "first ligand exchange", "process": "Steps of this sort occur in a precursor's half-cycle of atomic layer deposition. These molecules and this surface are one of many combinations that were calculated for comparison, and need not be a working process.", "equation": "O–H* + TaCl₅ → O–TaCl₄* + HCl", "notation": "A star marks what is bound to the surface.", "surface": "amorphous InGaZnO₄ with 6.9 OH per nm²", "molecules": ["TaCl₅, tantalum pentachloride", "HCl, hydrogen chloride"], "series": [{"series": "on several surfaces: TaCl₅ binds at X–H and loses Cl as HCl", "what_changes": "the surface", "here": "amorphous InGaZnO₄ with 6.9 OH per nm²"}, {"series": "on amorphous InGaZnO₄ with 6.9 OH per nm²: MCl₅ binds at O–H and loses Cl as HCl", "what_changes": "the central atom M", "here": "Ta"}, {"series": "on amorphous InGaZnO₄ with 6.9 OH per nm²: TaL₅ binds at O–H and loses L as HL", "what_changes": "the ligand L", "here": "Cl"}, {"series": "on amorphous InGaZnO₄ with 6.9 OH per nm²: TaCl₅ loses one Cl after another, the first as it arrives from the gas", "what_changes": "the number of ligands already lost", "here": 0}], "method": {"slab": "The slab was cut from a glass that the learned potential PET-MAD-S 1.6 quenched from the melt, and that r²SCAN+rVV10 relaxed to zero stress. Its lower part is held, and carries three split water molecules. That potential placed the water, and annealed the slab, and r²SCAN+rVV10 then chose among several forms. This is one patch of 1.2 nm² of one glass, whose sites differ from each other and from other patches'. For this record DFT relaxed all but the 49 held atoms of the slab's 105 (Ga₁₂In₁₂Zn₁₂H₁₄O₅₅), in a periodic cell of 10.83 by 10.76 Å at 88° (1.16 nm²) that is 30 Å high. Any DFT that went into making the slab beforehand, as for its lattice constants, was done in our DFT code, another plane-wave PAW code.", "dft": "Plane-wave PAW DFT in VASP 6.6.1, with a cutoff of 500 eV, the Γ point alone, Gaussian smearing of 0.01 eV and a dipole correction. Each gas is one molecule in a box, at the same cutoff. The PAW datasets are VASP's Cl_h, Ga_d, H_GW, In_d, O_GW_new, Ta_sv_GW and Zn_GW, whose projectors are applied in real space on slabs. Structures were converged on r²SCAN+rVV10's own forces, to 0.03 eV/Å unless a doubt says otherwise, by our optimiser, in which a learned potential only chooses the next point. Each energy is then a single point from a fresh start, with its total moment held at a whole number. Where a closed shell on a slab had orbitals that polarise easily, or a narrow gap, a start with opposed moments was tried too, and a triplet if that won, if the gap was narrow or, in r²SCAN+rVV10, if one atom had filled and empty levels close together. A molecule with a small gap was tried at other total moments. Other methods began from r²SCAN+rVV10's moments, and on a slab kept an open shell's total. The lowest state is given, and that search can miss a lower one. The values in HSE06-D3(BJ), rev-vdW-DF2 and RPBE are such single points on r²SCAN+rVV10's structures, and not those methods' own minima or saddles. RPBE has no dispersion term, so can put a state that dispersion binds, as it does a large adsorbed molecule, far too high. Short launches in RPBE start each run, seed its spins, and print the charges of r²SCAN+rVV10's orbitals, which they then hold still. Their energies and forces, of which VASP can warn, aren't used.", "search": "Paths were searched with the potential PET-MAD (PET-MAD-S 1.6, learned from r²SCAN without spin), with D3(BJ) added. From 32 choices of reacting atoms it relaxed 193 poses with the bonds half made, tried to climb from 37 of them to saddles, and drove the bonds from 20 other starts, and found 11 paths, repeats included. The choices were of these sorts: at an OH bonded to one Ga, with that group's own hydrogen; at an OH bonded to two Zn, with that group's own hydrogen; at an OH bonded to one Ga and one In, with that group's own hydrogen; at an OH bonded to one Ga, with the proton of a neighbour, an OH bonded to one Ga; at an OH bonded to two Zn, with the proton of a neighbour, an OH bonded to one In and one Zn; at an OH bonded to one Ga, with the proton of a neighbour, an OH bonded to two Zn; at an OH bonded to one Ga and one In, with the proton of a neighbour, an OH bonded to one Ga and one In; at an OH bonded to one Ga and one In, with that group's own hydrogen, from a start that also touches an OH bonded to two Zn; and 3 more. A second learned potential made 176 further searches for saddles and relaxed 200 poses of the adsorbed gas. 3 of the lowest paths were then tried in DFT. A path, or another reaction altogether, may exist.", "zero_point_terms": "They are harmonic, from the vibrations of 13 atoms at and around the reacting bonds, with all the others held. Each is for r²SCAN+rVV10's own states, and needn't suit a method whose value is between others. DFT's are from central differences of 0.03 Å, which soften the turning of an X–H, so that a free H₂'s or HF's reads up to about 200i cm⁻¹. "}, "known_errors": ["This sort of step missed our check against measurements. Against 4 measured apparent activation energies, of silanes with silica's OH and of water with Al–CH₃, with zero-point terms added, r²SCAN+rVV10 was off by 0.27 eV on average (31% of their mean size), and too low in 2. On the same structures the error was 0.26 eV (30%) in HSE06-D3(BJ), 0.28 eV (33%) in rev-vdW-DF2, 0.48 eV (56%) in RPBE. Of 5 differences over 0.3 eV between those cases, r²SCAN+rVV10 had the right sign in 3, and was off by 0.45 eV (55%) on average. One reference was measured in supercritical CO₂, and one is our slope through two measured rates. No barrier of a metal precursor, or on a nitride, was checked. As a rough test of energies, one molecule's ligand exchanges in r²SCAN+rVV10 released this share of a whole cycle's measured heat, which includes the film's condensation: 72% for Al₂O₃. These checks, and any counts of repeated searches, are from calculations in our DFT code, another code. On our DFT code's structures for 81 cases, VASP's barriers and energies differed from that code's by a mean 0.016 eV in r²SCAN+rVV10 (1.4% of their mean size), by 0.009 eV or less in HSE06-D3(BJ) and RPBE (under 1%), and by 0.031 eV in rev-vdW-DF2 (3%). In the 38 quickest of 64 cases that were repeated whole, r²SCAN+rVV10's values differed by a median 0.013 eV (1%). But three of those searches ended with another path or site, and had values up to fourfold, or 1.5 eV, apart.", "In 97 random steps of this kind, searched with one potential, a second search with twice the tries found a path more than 0.1 eV lower, or one with no barrier, in 16, where barriers averaged 0.9 eV. Three slower ones hadn't ended, and neither search can find a mechanism that wasn't among its routes.", "In our DFT code, a finer k-mesh moved barriers and reaction energies by under 0.01 eV on average (under 1%), and by 0.17 eV at most.", "Energies are electronic ones, extrapolated to no smearing, with no zero-point, thermal or entropy terms and no spin–orbit coupling. They hold for this slab and coverage, and the slab's size wasn't varied for this case."], "reacting_bonds": {"where_the_product's_search_began": "at an OH bonded to one Ga, with the proton of a neighbour, an OH bonded to two Zn", "bonds_to_form": ["H99–Cl107", "Ta106–O97"], "bonds_to_break": ["O61–H99"], "pairs_that_the_search_drew_together": ["H98–O61"], "bonds_free_to_break_or_stay": ["Ta106–Cl107", "O97–H98"]}, "outcome": "No path for this step was found, so the barrier is unknown. One search ended thus: “The search hadn't ended after 95 DFT calculations.” The product is the lowest that a separate search with the potential found, relaxed by DFT.", "values": [{"quantity": "barrier", "definition": "No path was found.", "eV": null}, {"quantity": "adsorption energy", "definition": "The energy of the adsorbed complex less that of the reactants apart. It's negative where the gas binds. The value includes a change of the surface's own, in which Ga51–O68, O67–Zn73, Zn75–O100 and O100–H101 parted. Places near the reacting sites were searched, and DFT also began from the lowest pose of a separate search over the whole face.", "eV": {"r²SCAN+rVV10": -2.85, "HSE06-D3(BJ)": -2.97, "rev-vdW-DF2": -2.41, "RPBE": -1.04}}, {"quantity": "reaction energy", "definition": "The energy of the products apart less that of the reactants apart. It's negative where the step releases energy.", "eV": {"r²SCAN+rVV10": -1.96, "HSE06-D3(BJ)": -1.94, "rev-vdW-DF2": -1.44, "RPBE": 0.35}}], "notes": ["HSE06-D3(BJ)'s exact exchange is on VASP's coarser grid (PRECFOCK = Fast). "], "states": {"about": "All of these are r²SCAN+rVV10's, unless a key names another method. An atom's number is its place in the cell, and a bonded neighbour is any atom within about 1.3 times the sum of the covalent radii, which at a saddle can be a mere contact. Energies count from the surface before the step, with any arriving gas far away. Stiff vibrations are the harmonic ones above 1300 cm⁻¹, of the atoms around the reacting bonds alone. A slab's gap and edges are those of the whole thin slab at its k-points, surface states and underside included, so they aren't the material's own. Where a molecule has no bound empty level, its LUMO is a state of its box. The dipole is the whole cell's, and is positive where its positive end is on top. Bader's charges are from VASP's smooth valence density, in basins that critic2 found, and in tests lay up to 0.23 e from those of our DFT code (about 6% of Si's, and 10% of H's). ", "in_order": [{"state": "the surface before the step", "is": "a minimum", "lengths_Å": {"O61–H99": 0.97, "H98–O61": 3.76, "O97–H98": 0.96}, "stiff_vibrations_per_cm": [3770, 3820], "bonded_neighbours_Å": {"O61": "H99 0.97, Zn60 1.98, Zn75 1.98", "O97": "H98 0.96, Ga83 1.82", "H98": "O97 0.96", "H99": "O61 0.97"}, "bader_charges_e": {"O61": -1.29, "O97": -1.31, "H98": 0.65, "H99": 0.65}, "gap_eV": {"r²SCAN+rVV10": 1.87, "HSE06-D3(BJ)": 3.0}, "band_edges_from_the_vacuum_eV": {"r²SCAN+rVV10": {"highest_filled": -5.87, "lowest_empty": -4.0}, "HSE06-D3(BJ)": {"highest_filled": -6.69, "lowest_empty": -3.68}}, "dipole_e_Å": -0.35}, {"state": "the arriving gas", "is": "a molecule of TaCl₅", "lengths_Å": {"Ta106–Cl107": 2.27}, "bonded_neighbours_Å": {"Ta106": "Cl109 2.27, Cl108 2.27, Cl107 2.27, Cl111 2.32, Cl110 2.32", "Cl107": "Ta106 2.27"}, "bader_charges_e": {"Ta106": 2.5, "Cl107": -0.48}, "homo_lumo_gap_eV": {"r²SCAN+rVV10": 3.79, "HSE06-D3(BJ)": 4.65}}, {"state": "the adsorbed complex", "is": "a minimum off the path, the lowest that was found with the gas whole, which may lie at another site", "energy_eV": -2.85, "lengths_Å": {"Ta106–Cl107": 2.31, "Ta106–O100": 1.82, "Cl110–Zn73": 2.31}, "stiff_vibrations_per_cm": [3713, 3813], "bonded_neighbours_Å": {"Zn73": "O69 1.85, O94 2.00, O80 2.03, Cl110 2.31", "O100": "Ta106 1.82, In63 2.27", "Ta106": "O100 1.82, Cl111 2.29, Cl107 2.31, Cl109 2.35, Cl108 2.56, Cl110 2.63", "Cl107": "Ta106 2.31", "Cl110": "Zn73 2.31, Ta106 2.63"}, "bader_charges_e": {"Zn73": 1.27, "O100": -1.13, "Ta106": 2.62, "Cl107": -0.55, "Cl110": -0.64, "sum over the atoms from the gas": -0.29}, "gap_eV": {"r²SCAN+rVV10": 2.26, "HSE06-D3(BJ)": 3.37}, "dipole_e_Å": -1.16, "other_bonds_since_the_reactants": "Ga58–O67, In63–Cl108, Zn73–Cl110, O74–H101 and O100–Ta106 formed, and Ga51–O68, O67–Zn73, Zn75–O100 and O100–H101 parted"}, {"state": "the surface after the step", "is": "a minimum", "lengths_Å": {"Ta106–O97": 1.8, "H98–O61": 0.99, "O97–H98": 2.86}, "stiff_vibrations_per_cm": [3387], "bonded_neighbours_Å": {"O61": "H98 0.99, Ta106 2.02, Zn75 2.08", "O97": "Ta106 1.80, Ga83 1.90", "H98": "O61 0.99", "Ta106": "O97 1.80, O61 2.02, Cl110 2.32, Cl109 2.32, Cl111 2.47, Cl108 2.64"}, "bader_charges_e": {"O61": -1.29, "O97": -1.09, "H98": 0.67, "Ta106": 2.71}, "gap_eV": {"r²SCAN+rVV10": 2.11, "HSE06-D3(BJ)": 3.23}, "band_edges_from_the_vacuum_eV": {"r²SCAN+rVV10": {"highest_filled": -6.44, "lowest_empty": -4.32}, "HSE06-D3(BJ)": {"highest_filled": -7.21, "lowest_empty": -3.98}}, "dipole_e_Å": -0.54, "other_bonds_since_the_reactants": "Ga58–O67, Zn60–Cl111, O61–Ta106 and Zn73–Cl108 formed, and O67–Zn73 parted"}, {"state": "the leaving gas", "is": "a molecule of HCl", "lengths_Å": {"H99–Cl107": 1.28}, "stiff_vibrations_per_cm": [2969], "bonded_neighbours_Å": {"H99": "Cl107 1.28", "Cl107": "H99 1.28"}, "bader_charges_e": {"H99": 0.29, "Cl107": -0.29}, "homo_lumo_gap_eV": {"r²SCAN+rVV10": 7.79, "HSE06-D3(BJ)": 8.31}}]}, "structures": {"about": "Positions in Å of the reacting groups and the atoms that hold them, with the vacuum along +z. The slab is periodic in its plane, so two bonded atoms may be printed a cell apart. The minima and saddles are r²SCAN+rVV10's.", "the surface before the step": "Zn60 4.09 8.61 14.16; O61 2.91 8.68 15.75; Zn73 -0.55 8.41 16.24; Zn75 1.89 10.30 15.20; Ga83 7.02 9.18 15.58; O97 6.06 9.05 17.12; H98 5.97 9.88 17.59; H99 3.39 8.76 16.59", "the surface after the step": "Zn60 4.26 8.72 14.00; O61 3.75 10.09 15.87; Zn73 -0.17 8.41 16.42; Zn75 1.85 10.35 15.07; Ga83 7.31 9.33 15.47; O97 6.15 9.36 16.97; H98 4.23 10.85 15.46; Ta106 4.45 9.12 17.50; Cl108 1.87 8.62 17.74; Cl109 4.80 7.72 19.31; Cl110 4.14 11.03 18.77; Cl111 4.27 7.11 16.07"}, "notes_on_the_results": {"doubts": ["By the adsorbed complex, O100–H101 parted too. The equation doesn't show that, and the energies include it."]}, "run_times": ["search for the step's paths with the learned potential PET-MAD and D3(BJ) (111 atoms): 5,206 s on 16 vCPUs (AMD EPYC).", "first guesses at the step's saddles with the learned potential PET-MAD and D3(BJ) (111 atoms): 308 s on 16 vCPUs (Intel Xeon).", "searches for saddles and their ends with a learned potential, and not DFT, 3 runs (111 atoms): 23 to 207 s each on one shared H100.", "turning groups about their bonds, with no energies: 3 s on 4 vCPUs (AMD EPYC).", "relaxations with a learned potential, and not DFT, 2 runs (109 to 111 atoms): 16 to 37 s each on one shared H100.", "checks of the proposed structures with the learned potential PET-MAD and D3(BJ), 2 runs (111 atoms): 50 to 207 s each on 8 vCPUs (AMD EPYC).", "r²SCAN+rVV10 relaxation in VASP, with the learned potential PET-MAD choosing the steps, 11 runs (105 to 111 atoms): 792 to 12,228 s each on 32 vCPUs (AMD EPYC, Intel Xeon).", "r²SCAN+rVV10 single point in VASP, after a rough start in RPBE, 11 runs (105 to 111 atoms): 679 to 1,888 s each on 32 vCPUs (AMD EPYC, Intel Xeon).", "r²SCAN+rVV10 relaxation of a molecule in VASP, with the learned potential PET-MAD choosing the steps, 2 runs (2 to 6 atoms): 87 to 480 s each on 8 vCPUs (AMD EPYC).", "r²SCAN+rVV10 single point of a molecule in VASP, after a rough start in RPBE, 2 runs (2 to 6 atoms): 142 to 684 s each on 8 vCPUs (AMD EPYC).", "r²SCAN+rVV10 search for saddles and their ends in VASP, with the learned potential PET-MAD choosing the steps (111 atoms): 86,785 s on 32 vCPUs (Intel Xeon).", "search for the lowest product with the learned potential PET-MAD and D3(BJ) (111 atoms): 622 s on 16 vCPUs (AMD EPYC).", "relaxations with the learned potential PET-MAD and D3(BJ) (109 atoms): 98 s on 16 vCPUs (Intel Xeon).", "rev-vdW-DF2 single point of a molecule in VASP, after a rough start in RPBE, 2 runs (2 to 6 atoms): 30 to 633 s each on 8 vCPUs (AMD EPYC).", "RPBE single point of a molecule in VASP, after a rough start in RPBE, 2 runs (2 to 6 atoms): 17 to 224 s each on 8 vCPUs (AMD EPYC).", "HSE06-D3(BJ) single point of a molecule in VASP, after a rough start in RPBE, 2 runs (2 to 6 atoms): 23 to 60 s each on 8 vCPUs (AMD EPYC, Intel Xeon).", "rev-vdW-DF2 single point in VASP, after a rough start in RPBE, 3 runs (105 to 111 atoms): 769 to 1,829 s each on 16 vCPUs (AMD EPYC).", "RPBE single point in VASP, after a rough start in RPBE, 3 runs (105 to 111 atoms): 434 to 1,429 s each on 16 vCPUs (AMD EPYC).", "HSE06-D3(BJ) single point in VASP, after a rough start in RPBE, 3 runs (105 to 111 atoms): 1,238 to 2,379 s each on 32 vCPUs (AMD EPYC, Intel Xeon).", "r²SCAN+rVV10 force constants by finite differences in VASP, 3 runs (105 to 111 atoms): 6,806 to 15,030 s each on 32 vCPUs (AMD EPYC, Intel Xeon).", "r²SCAN+rVV10 force constants by finite differences in VASP, 2 runs (2 to 6 atoms): 359 to 2,970 s each on 8 vCPUs (AMD EPYC)."]}